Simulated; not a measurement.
{"formula": "C7H3OClF2", "space_group": "P-1", "property": "Bader charges", "method": {"name": "r²SCAN+rVV10, with Bader's analysis of the density", "program": "our DFT code", "known_error": "In our tests on over 100 crystals, our DFT code's and VASP's mean charges of an element differed by 0.01 e in the median, and by about 0.3 e at most, in perchlorates, where our DFT code's match a calculation with all the electrons."}, "notes": ["Sites are numbered by element in the order of the structure's list, and are given only where an element's atoms differ by 0.05 e or more.", "A Bader charge is not an oxidation state: in a salt it's usually smaller, and in an alloy it also counts how the atoms share the space.", "Our own script averages the atoms' charges, and gives any maximum of the density on a bond between two like atoms of a non-metal or metalloid to those atoms.", "The remaining notes are on the crystal's structure and ground state.", "In a crystal of molecules, the gap in r²SCAN+rVV10 was typically 35 to 45% narrower than by G₀W₀ in our tests."], "values": {"mean_charges_e": {"C": 0.35, "H": 0.11, "O": -1.16, "Cl": -0.24, "F": -0.68}, "charges_of_unlike_sites_e": {"C1": 0.54, "C2": 0.61, "C3": 0.02, "C4": 0.04, "C5": 0.02, "C6": 1.2, "C7": -0.01}, "mean_basin_volumes_Å3": {"C": 9.2, "H": 6.0, "O": 17.8, "Cl": 30.3, "F": 14.6}}, "structure": {"cell": {"a": 6.793, "b": 6.989, "c": 7.977, "alpha": 95.18, "beta": 104.26, "gamma": 116.26}, "sites": [["C", "2i", 0.0497, 0.2667, 0.4319], ["C", "2i", 0.1345, 0.2745, 0.6107], ["C", "2i", 0.1567, 0.2381, 0.313], ["C", "2i", 0.3332, 0.2528, 0.6749], ["C", "2i", 0.3546, 0.2166, 0.3755], ["C", "2i", 0.411, 0.2509, 0.8632], ["C", "2i", 0.442, 0.2246, 0.5535], ["H", "2i", 0.0863, 0.2322, 0.174], ["H", "2i", 0.404, 0.7917, 0.3985], ["H", "2i", 0.4387, 0.1934, 0.2827], ["O", "2i", 0.309, 0.241, 0.9671], ["Cl", "2i", 0.3098, 0.7361, 0.0627], ["F", "2i", 0.0202, 0.3017, 0.7156], ["F", "2i", 0.1441, 0.7166, 0.6228]], "relaxed_in": "r²SCAN+rVV10", "starting_structure": "a measured one from the Crystallography Open Database"}, "ground_state": {"method": "r²SCAN+rVV10", "program": "our DFT code", "energy_above_hull_meV_per_atom": 282, "magnetic_order": "none"}, "notes_on_the_results": {"notes": ["The remaining notes are on the crystal's structure and ground state.", "Its volume ends 5% smaller than in the measured structure from which it began. The calculation leaves out thermal and zero-point expansion."]}, "run_times": {"this_property": ["Our DFT code, r²SCAN+rVV10 single point with Bader charges (28 atoms, 120 k-points): 21 s on 16 vCPUs (Intel Xeon)."]}}